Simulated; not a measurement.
{"formula": "Cd2SnGeP4", "space_group": "I-4", "property": "point defect", "of": {"defect": "Ge on Sn's site"}, "method": {"name": "DD-RSH-CAM supercell at one k-point, with the atoms held where r²SCAN left them after a search in PBEsol, and corrected for its size", "program": "VASP 6.6.1, with our DFT code for the band gap and the permittivities, and pydefect 0.10.1 for the correction", "known_error": "This sort of defect wasn't checked systematically, but donors' levels deeper than 0.1 eV were 0.4 eV from measured ones on average, and anion vacancies' 0.2 eV."}, "notes": ["An electron that might trap itself beside it wasn't sought. Only the nearest neighbours are listed, so longer bonds may be left out."], "structure": {"cell": {"a": 5.845, "c": 11.227}, "sites": [["Cd", "2a", 0, 0, 0], ["Cd", "2c", 0, 0.5, 0.25], ["Sn", "2b", 0, 0, 0.5], ["Ge", "2d", 0, 0.5, 0.75], ["P", "8g", 0.2293, 0.2649, 0.6309]], "relaxed_in": "r²SCAN", "starting_structure": "a calculated one from the Open Quantum Materials Database"}, "values": {"host_band_gap_eV": 1.43, "stable_charges": [0], "transition_levels": []}, "ground_state": {"method": "r²SCAN", "program": "our DFT code", "energy_above_hull_meV_per_atom": 4, "magnetic_order": "none"}, "notes_on_the_results": {"notes": ["Charges from +2 to −2 were calculated, in a supercell of 48 atoms whose images lie 10.8 Å apart. There, at one mean-value k-point, away from Γ, VASP relaxed 17 defect structures with PBEsol, and then, with r²SCAN, the best at each charge that the defect held. A relaxation stops, often at its first step in the second functional, once it is predicted to gain under 4 meV more in the first or 8 meV in the second, and that gain is counted. One that runs out of steps may have up to 50 meV left. The size correction (after Kumagai and Oba) uses a static permittivity of 13.4.", "VASP then ran DD-RSH-CAM on one of the defect's structures and on the perfect cell, with the atoms held. Those are the states that were stable in r²SCAN or might become so, and the hybrid hasn't tested any other charge. The valence-band top is the perfect cell's highest level, moved by r²SCAN's step from its k-point to the true top, and the gap of 1.4 eV is DD-RSH-CAM's by our DFT code. These values leave out spin–orbit coupling, which hardly changes the ground state's gap. DD-RSH-CAM's share of exact exchange falls from 100% at short range to 9% at long range, which is the inverse of the crystal's electronic permittivity, and is half way between at 0.4 Å.", "The defect is neutral at every Fermi level, with no level found in the gap. No positive state was found to be stable in the gap. No negative state was found to be stable in the gap.", "Counting from the valence-band top, the study from r²SCAN's energies, in HSE06's gap of 1.4 eV, has no level in the gap.", "At a charge of 0, it has 4 P at 2.37 Å, where Sn had 4 P at 2.52 Å.", "The remaining notes are on the crystal's structure and ground state.", "At its size, the gap in r²SCAN is typically 20 to 40% too narrow, by our tests, and can be under half the real one."]}, "run_times": {"this_property": ["Our DFT code, r²SCAN DFPT permittivity and Born charges with their ground state (8 atoms, 128 k-points, further k-points of its own for the field's response): 2.2 min on 16 vCPUs (AMD EPYC).", "Our DFT code, RPA@r²SCAN dielectric matrix at one q-point with its ground state (8 atoms, 4 k-points, 800 empty bands, 150 eV screening cutoff): 14 s on 16 vCPUs (Intel Xeon).", "Our DFT code, DD-RSH-CAM single point (8 atoms, 75 k-points): 26 s on 16 vCPUs (AMD EPYC).", "Our DFT code, DD-RSH-CAM's screened stand-in single point with band energies (8 atoms, 75 k-points, bands at 3 k-points): 46 s on 16 vCPUs (AMD EPYC).", "Our DFT code, r²SCAN single point (8 atoms, 4×4×4 k-mesh): 6 s on 4 vCPUs (Intel Xeon 6975P-C).", "Our DFT code, HSE06 single point with band energies (8 atoms, 75 k-points, bands at 3 k-points): 63 s on 16 vCPUs (AMD EPYC).", "Our DFT code, r²SCAN single point with band energies (8 atoms, 5×5×5 k-mesh, bands at 4 k-points): 11 s on 4 vCPUs (AMD EPYC).", "Our DFT code, r²SCAN DFPT Γ-point phonons, permittivity and Born charges with their ground state (8 atoms, 128 k-points, further k-points of its own for the field's response): 97 s on 16 vCPUs (AMD EPYC).", "pydefect, finite-size charge corrections, 16 runs: 2 s each on 4 vCPUs (Intel Xeon), summing to 32 s.", "Its runs, timed or not, include those on the perfect crystal, and the semilocal search for the defect's structures."]}}